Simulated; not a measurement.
{"kind": "the pinning of a ferroelectric domain wall by a point defect", "material": "GaN", "phase": "wurtzite (P6₃mc), whose non-polar parent has flat hexagonal layers. That phase is assumed, and needn't be the stable one, nor switch in practice", "condition": "on its own relaxed lattice", "wall": "180° wall on (21-30), an IDB* with a kink every 2½ cells, whose step moves those kinks", "defect": "a vacancy of N, with a charge of +1", "site": "at (0.667, 0.333, 0) of the non-polar parent's cell", "method": "Plane-wave PAW DFT at 0 K, with no applied field and no zero-point energy, in our DFT code, whose builds are named with the runs below. The main method is r²SCAN+rVV10, on whose forces the structures were relaxed. The periodic cell has 216 sites and two walls, and is 28 Å long. Its vectors are held at the clean cell's, midway through a step. The defect repeats every 8.4 Å along the wall, one to 87 Å², and every energy is for that area. A uniform background balances its charge, with no correction. Its images make a charged sheet, whose field can attract a wall that is more polarisable than a domain. One wall was put at 8 places, 1.0 Å apart. At each, the defect began on its own site, wherever the switching had carried that, and its diffusion wasn't searched. Deep in a domain the defect lies 8.7 Å or more from either wall. Each time DFT relaxed it, the learned potential PET-MAD then relaxed 11 shaken copies, and DFT tried the lowest other forms that it found, and those from the wall's other places, if any. A wall's stated distance leaves out any slide or lean of under a fifth of a step. At its lowest place, the host's moves and any empty site count from a clean cell whose wall lies only about there, which can shift them by 0.1 Å or more. A climbing elastic band joins each place to the next. It began on the clean wall's path, and on another too where PET-MAD found a lower one from other orders of the moving rows. The values in r²SCAN, PBEsol, LDA and HSE06 are single points on the main method's structures, stretched to each one's own lattice, which tend to agree better than separate relaxations would. VASP 6.6.1 repeated the main method's points, with its own PAW potentials at 600 eV. Our DFT code's energies are on a shifted 2×2×1 k-mesh, at a cutoff of 540 eV (510 in HSE06). Its search for lower electronic states was on for each of those points. They began as closed shells, and all of the main method's were also tested with spin.", "numerical_checks": "For 55 cases in AlN, GaN and ZnO, a cell of 1.5 or 2 times the area, with longer columns, changed 54 bindings by 0.012 eV on average (7% of their mean size, and 0.15 eV at most, though some under 0.04 eV rose by half or more), and one by 0.22 eV, or 46% (GaN's N vacancy with a charge of +3, which took another form in the wider cell). But the barrier through the defect, less the clean wall's, fell in 46 of the 47 that have one, on average by about 100% of its mean size, and in nine enough to change its sign. For three defects in PbTiO₃, at 2.25 times the area, those two changes were 27% and 87%. For six at HfO₂'s Pbca wall, at twice the area, they were 7% and 104%, and for a charged vacancy the second changed sign. At another of HfO₂'s (010) walls three bindings fell by 8 to 38%, most for a charged vacancy that had held the wall partway through a step. So barriers, and such bindings, hold only for the cell that is named. Other walls of fluorites, and the niobates, hadn't been compared so. In 16 cases VASP's bindings on the same structures differed by 4% on average. Three times as many shaken copies changed none of 15 defects in AlN, HfO₂ and PbTiO₃ by over 1 meV, but shakes can miss a lower form altogether. Only fluorites can have had such starts, and the method says if they did. ", "series": ["The 180° wall on (21-30), an IDB* with a kink every 2½ cells, whose step moves those kinks, in GaN, on its own relaxed lattice, with a defect at (0.667, 0.333, 0) of the non-polar parent's cell, in a supercell of 216 sites, changing the defect"], "lab_check": "No measured barrier or binding energy was found, nor any directly measured wall energy, so those are unchecked. The main method met five of six marks on walls' structure and gap, which were set beforehand. At GaN's (10-10) wall one domain's Ga layers lie 7.5 pm along c from the other's N layers, against a measured 8 ± 1 (7% less), and the wall expands by 4.7 pm, against 0 ± 4, which is the miss (1.7% of the planes' spacing; Labat et al., doi:10.1021/acsnano.5b03857). That plane is lower than (11-20), as is seen. The gap there is unchanged within 0.4%, where luminescence suggests a fall of 0.55% (arXiv:1607.04036). That met its mark only barely, so small changes of a gap shouldn't be trusted. In GaN with 31% Sc, the steps between facing columns are 2% larger for the metals, and 15% smaller for N, than those imaged in a film that its authors modelled at that share (arXiv:2312.08645).", "frame": "The wall lies in the xy plane, with the domain A above it and B below, and a step moves it upwards, so that B grows. From the non-polar parent, A's cations are shifted against its anions towards +x, and B's towards −x, and at a 90° wall both towards +z as well. A row is a line of atoms along x.", "meanings": "The binding energy is how far the lowest of the wall's places lies below the defect deep in the domain that it prefers. It's about zero or negative for a defect that repels the wall. The highest climb is the largest rise from any place to a later one as the wall passes, where steps beyond those calculated are taken to have the clean barrier.", "binding_energy_eV": {"r²SCAN+rVV10": 0.315, "r²SCAN": 0.302, "PBEsol": 0.286, "LDA": 0.304, "HSE06": 0.284, "r²SCAN+rVV10 in VASP": 0.322}, "energy_deep_in_B_less_that_deep_in_A_eV": {"r²SCAN+rVV10": 0.0, "r²SCAN": 0.0, "PBEsol": 0.001, "LDA": 0.001, "HSE06": 0.0, "r²SCAN+rVV10 in VASP": -0.001}, "clean_wall's_barrier_eV": {"r²SCAN+rVV10": 1.138, "r²SCAN": 1.135, "PBEsol": 1.095, "LDA": 1.146, "HSE06": 1.137, "r²SCAN+rVV10 in VASP": 1.143}, "barrier_of_the_step_through_the_defect_upwards_and_downwards_eV": {"r²SCAN+rVV10": [0.709, 0.708], "r²SCAN": [0.729, 0.729], "PBEsol": [0.697, 0.697], "LDA": [0.72, 0.719], "HSE06": [0.755, 0.755], "r²SCAN+rVV10 in VASP": [0.702, 0.697]}, "highest_climb_to_pass_the_defect_upwards_and_downwards_eV": {"r²SCAN+rVV10": [1.453, 1.453], "r²SCAN": [1.437, 1.437], "PBEsol": [1.381, 1.38], "LDA": [1.45, 1.45], "HSE06": [1.42, 1.422], "r²SCAN+rVV10 in VASP": [1.465, 1.466]}, "agreement": "The methods agree on the sign of the defect's binding energy to the wall, and span 10% of the largest value. The methods agree on the sign of the barrier of the step through the defect, as the mean of its two directions, less the clean wall's, and span 11% of the largest value. The methods agree on the sign of the highest climb to pass the defect, in the harder direction, less the clean wall's barrier, and span 9% of the largest value.", "as_the_wall_passes": {"states": ["defect deep in A", "wall 3.8 Å below the defect", "top of band 1", "wall 2.8 Å below the defect", "top of band 2", "wall 1.7 Å below the defect", "top of band 3", "wall 0.7 Å below the defect", "top of band 4", "wall 0.3 Å above the defect", "top of band 5", "wall 1.4 Å above the defect", "top of band 6", "wall 2.4 Å above the defect", "top of band 7", "wall 3.5 Å above the defect", "defect deep in B"], "energies_eV": {"r²SCAN+rVV10": [0.0, -0.003, 1.118, -0.028, 1.067, -0.08, 0.843, -0.315, 0.394, -0.314, 0.838, -0.276, 0.872, -0.035, 1.122, -0.026, 0.0], "r²SCAN": [0.0, -0.002, 1.121, -0.022, 1.074, -0.071, 0.851, -0.302, 0.427, -0.302, 0.846, -0.264, 0.878, -0.029, 1.119, -0.027, 0.0], "PBEsol": [0.0, -0.003, 1.076, -0.026, 1.027, -0.076, 0.808, -0.286, 0.411, -0.286, 0.823, -0.245, 0.838, -0.032, 1.08, -0.025, 0.001], "LDA": [0.0, -0.003, 1.123, -0.031, 1.07, -0.084, 0.843, -0.304, 0.416, -0.304, 0.855, -0.261, 0.876, -0.037, 1.13, -0.025, 0.001], "HSE06": [0.0, -0.003, 1.139, -0.007, 1.099, -0.046, 0.883, -0.284, 0.471, -0.284, 0.864, -0.254, 0.899, -0.015, 1.123, -0.029, 0.0], "r²SCAN+rVV10 in VASP": [0.0, 0.0, 1.12, -0.036, 1.063, -0.09, 0.834, -0.323, 0.379, -0.318, 0.841, -0.281, 0.869, -0.039, 1.13, -0.027, -0.001]}}, "in_r²SCAN+rVV10": {"clean_wall_energy_mJ_per_m2": 390, "single_domain": {"lattice_Å": {"a": 3.177, "c": 5.174}, "change_of_polarisation_as_the_wall_passes_by_Berry_phases_µC_per_cm2": 268.4}, "deep_in_A": {"a vacancy of N": {"distances_of_the_nearest_counter_ions_from_the_empty_site_Å": [1.94, 1.95, 1.95, 1.97, 3.25]}, "furthest_move_of_a_host_atom": "N, by 0.03 Å"}, "deep_in_B": {"a vacancy of N": {"distances_of_the_nearest_counter_ions_from_the_empty_site_Å": [1.94, 1.95, 1.95, 1.97, 3.25]}, "furthest_move_of_a_host_atom": "N, by 0.03 Å"}, "at_the_lowest_of_the_wall's_places": {"a vacancy of N": {"distances_of_the_nearest_counter_ions_from_the_empty_site_Å": [1.79, 1.91, 1.93, 2.12, 3.23]}, "furthest_move_of_a_host_atom": "Ga, by 0.14 Å"}}, "from_the_last_filled_level_to_the_first_empty_one_on_the_k-mesh_deep_in_A_deep_in_B_and_at_the_lowest_place_eV": {"about": "The charged sheet bends the bands across this cell, which can narrow these by 1 eV or more, and in a squat cell its images can widen them. So they're neither the crystal's gap nor a lone defect's level.", "r²SCAN+rVV10": [2.73, 2.73, 2.77], "HSE06": [3.52, 3.52, 3.56], "with_the_walls_and_no_defect": {"r²SCAN+rVV10": 3.39, "HSE06": 4.23}}, "structure_in_r²SCAN+rVV10": {"about": "The atoms within 3.9 Å of the defect at the lowest of the wall's places, in Å from it.", "atoms": ["Ga 0.579 -1.662 -0.324", "Ga 0.634 0.610 1.690", "Ga -0.061 1.230 -1.481", "Ga -2.121 -0.010 -0.015", "N -2.011 1.213 -1.458", "N -0.017 -2.946 1.006", "N 2.560 -1.749 -0.338", "N -0.013 -0.577 3.066", "N 2.566 0.626 1.693", "N -0.013 2.402 2.025", "N -2.569 -1.792 -0.360", "N -2.584 0.623 1.707", "Ga 3.227 -0.003 -0.002", "N 0.544 2.991 -1.119", "N 0.523 -2.375 -2.146", "N 0.561 0.599 -3.171", "N 3.142 1.240 -1.483", "Ga 0.636 -2.383 2.759", "Ga -1.954 -2.990 1.021", "Ga -1.962 -0.593 3.108", "Ga -1.957 2.429 2.057", "Ga -0.085 -1.196 -3.546", "Ga 0.616 3.658 0.703"]}, "run_times": ["r²SCAN+rVV10 relaxation of the unit cell in our DFT code, with starts or steps proposed by the learned potential PET-MAD, and its Berry phases (4 atoms): 25 s on 8 vCPUs (AMD EPYC).", "r²SCAN+rVV10 relaxations and elastic bands of a clean wall in our DFT code, with starts or steps proposed by the learned potential PET-MAD (108 atoms): 1,706 s on 8 vCPUs (AMD EPYC).", "r²SCAN+rVV10 single points in our DFT code, with a search for lower electronic states (108 atoms): 219 s on 8 vCPUs (AMD EPYC).", "r²SCAN+rVV10 relaxations and elastic bands of the clean wall in the defect's cell, in our DFT code, with starts or steps proposed by the learned potential PET-MAD (216 atoms): 3,558 s on 32 vCPUs (AMD EPYC).", "r²SCAN+rVV10 relaxations of the defect with the wall at one place, in our DFT code, with starts or steps proposed by the learned potential PET-MAD, 10 runs (215 atoms): 158 to 293 s each on 16 vCPUs (AMD EPYC).", "r²SCAN+rVV10 relaxations in our DFT code, where the defect's forms at the wall's places differed, from each other's: 6 s on 16 vCPUs (AMD EPYC).", "r²SCAN+rVV10 elastic bands of one step of the wall, in our DFT code, with starts or steps proposed by the learned potential PET-MAD, 7 runs (215 atoms): 1,250 to 2,505 s each on 16 vCPUs (AMD EPYC).", "r²SCAN+rVV10 single points in our DFT code, with a search for lower electronic states, 2 runs (215 to 216 atoms): 608 to 4,145 s each on 16 vCPUs (AMD EPYC).", "r²SCAN relaxation of the unit cell in our DFT code, with starts or steps proposed by the learned potential PET-MAD, and its Berry phases (4 atoms): 25 s on 8 vCPUs (AMD EPYC).", "r²SCAN single points in our DFT code, with a search for lower electronic states, 2 runs (215 to 216 atoms): 405 to 954 s each on 16 vCPUs (AMD EPYC).", "PBEsol relaxation of the unit cell in our DFT code, with starts or steps proposed by the learned potential PET-MAD, and its Berry phases (4 atoms): 22 s on 8 vCPUs (AMD EPYC).", "PBEsol single points in our DFT code, with a search for lower electronic states, 2 runs (215 to 216 atoms): 394 to 898 s each on 16 vCPUs (AMD EPYC).", "LDA relaxation of the unit cell in our DFT code, with starts or steps proposed by the learned potential PET-MAD, and its Berry phases (4 atoms): 28 s on 8 vCPUs (AMD EPYC).", "LDA single points in our DFT code, with a search for lower electronic states, 2 runs (215 to 216 atoms): 319 to 887 s each on 16 vCPUs (AMD EPYC).", "HSE06 relaxation of the unit cell in our DFT code, with starts or steps proposed by the learned potential PET-MAD (4 atoms): 28 s on 8 vCPUs (AMD EPYC).", "HSE06 single points in our DFT code, with a search for lower electronic states, 2 runs (215 to 216 atoms): 190 to 360 s each on one H200."]}